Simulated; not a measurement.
{"formula": "CoTi3Sn2(PO4)6", "space_group": "P1", "property": "band gap", "method": {"name": "HSE06, without phonons or spin–orbit coupling, but for the values that name the coupling", "program": "dft", "known_error": "In our tests on 44 magnetic insulators of 3d metals, HSE06 missed the measured gap, mostly an edge of absorption, by 0.7 eV on average, and was usually too wide."}, "notes": ["HSE06's band edges were sought on its k-mesh, at points where the ground state's bands lie at or near their edges, and where its own levels pointed to a narrower gap. So a place that symmetry doesn't fix is usually taken from those bands, and is only rough.", "Excitations within a partly filled d shell can absorb light far below this gap.", "That is with the moments along c, and is only an estimate, since a magnet's band edges may be other states in the two methods.", "Coordinates of k are in the reciprocal axes of the conventional cell.", "The remaining notes are on the crystal's structure and ground state.", "r²SCAN+U can choose the wrong magnetic order, or give one to a crystal that really has none.", "With a U, an order of the d orbitals can distort a crystal far more than it really does."], "caution": "The crystal's structure or ground state is in some doubt; see the notes after the results.", "structure": {"cell": {"a": 8.331, "b": 8.35, "c": 9.147, "alpha": 90.12, "beta": 117.02, "gamma": 119.92}, "sites": [["Co", "1a", 0, 0, 0], ["Ti", "1a", 0.3698, 0.1873, 0.5601], ["Ti", "1a", 0.3878, 0.6968, 0.0866], ["Ti", "1a", 0.9749, 0.4896, 0.4669], ["Sn", "1a", 0.6467, 0.3259, 0.9766], ["Sn", "1a", 0.7324, 0.87, 0.6053], ["P", "1a", 0.1746, 0.7998, 0.2734], ["P", "1a", 0.1873, 0.8794, 0.7771], ["P", "1a", 0.4623, 0.5872, 0.778], ["P", "1a", 0.4705, 0.381, 0.2724], ["P", "1a", 0.8912, 0.0955, 0.2726], ["P", "1a", 0.8964, 0.3138, 0.7783], ["O", "1a", 0.008, 0.868, 0.7981], ["O", "1a", 0.0713, 0.49, 0.9358], ["O", "1a", 0.0808, 0.6154, 0.325], ["O", "1a", 0.0813, 0.7326, 0.6107], ["O", "1a", 0.0841, 0.1131, 0.44], ["O", "1a", 0.2559, 0.5283, 0.6113], ["O", "1a", 0.3215, 0.0827, 0.7585], ["O", "1a", 0.3228, 0.1963, 0.1279], ["O", "1a", 0.3231, 0.975, 0.4404], ["O", "1a", 0.3304, 0.8066, 0.2239], ["O", "1a", 0.3451, 0.8608, 0.9344], ["O", "1a", 0.4175, 0.532, 0.2257], ["O", "1a", 0.4417, 0.5855, 0.9348], ["O", "1a", 0.4587, 0.35, 0.4376], ["O", "1a", 0.5119, 0.4337, 0.7585], ["O", "1a", 0.6518, 0.7867, 0.8002], ["O", "1a", 0.6733, 0.2439, 0.7587], ["O", "1a", 0.6916, 0.8917, 0.223], ["O", "1a", 0.7073, 0.47, 0.3258], ["O", "1a", 0.8536, 0.2423, 0.325], ["O", "1a", 0.8778, 0.3552, 0.6121], ["O", "1a", 0.9291, 0.1466, 0.7991], ["O", "1a", 0.9392, 0.1348, 0.1322], ["O", "1a", 0.994, 0.8068, 0.1322]], "relaxed_in": "r²SCAN+U (U = 2.3 eV on Co and 1.4 eV on Ti)", "starting_structure": "a calculated one from the Materials Project"}, "values": {"band_gap_eV": 3.23, "gap_type": "direct", "valence_top_at": "near k = (−0.2, 0.33, 0.4)", "conduction_bottom_at": "near k = (−0.2, 0.33, 0.4)", "least_direct_gap_eV": 3.23, "band_gap_with_spin_orbit_eV": 3.22, "sizes_of_the_largest_moments_within_atomic_spheres_μB": {"Co": 2.62}}, "ground_state": {"method": "r²SCAN+U", "program": "dft", "energy_above_hull_meV_per_atom": 5, "band_gap_eV": 2.41, "band_gap_with_spin_orbit_eV": 2.4, "magnetic_order": "ferromagnetic", "kind_of_order_is_decided_in_this_method": false}, "notes_on_the_results": {"notes": ["Both edges belong to the minority spin.", "The valence bands are as high at the zone-boundary point k = (0, 0, 0.5), to within 0.01 eV.", "The conduction bands are as low at the zone-boundary point k = (−0.5, 0.5, 0.5), to within 0.01 eV.", "The gap with spin–orbit coupling is HSE06's, less the 0.01 eV that the coupling takes from the gap in r²SCAN+U on this structure.", "The remaining notes are on the crystal's structure and ground state.", "The crystal's structure is within 0.1 Å of space group R3.", "The crystal's relaxation began in space group R3 with 36 atoms in the primitive cell, and didn't keep that symmetry.", "The magnetic order is undecided, since the lowest states are too close to rank with confidence. The spins lie 8.3 Å or more apart and hardly couple, so they would be paramagnetic at all but the lowest temperatures."]}, "run_times": {"this_property": ["HSE06 single point with band energies (36 atoms, 3×3×3 k-mesh, bands at 10 k-points, spin-polarised): 4.2 min on 32 vCPUs (AMD EPYC)."]}}